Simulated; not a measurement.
{"formula": "Hf3ZrN3", "space_group": "I-43m", "property": "orbital make-up of the electronic states", "method": {"name": "r²SCAN, with Löwdin's projections of the states", "program": "our DFT code", "known_error": "In our tests on 61 crystals, our DFT code and VASP agreed within 0.05 eV on a centre and 1 point on a share nine times in ten, but another choice of orbitals often changes a share by 10 to 60% of itself, and typically moves a centre by 0.1 eV, or by 0.3 for an early metal's d and 0.7 for a metal's p."}, "notes": ["Our DFT code projects the states on free atoms' orbitals, made orthogonal by Löwdin's method, and our own script averages over energy, so counts and shares are approximate.", "A shell's centre is the mean energy of the middle 80% of its filled states, over all its element's atoms, and its marks are the means around their 10% and 90% points. Its count includes its share of the bonds, so a formally empty shell has one too.", "What a shell has below the lowest energy that is counted, as in the 2s bands of N, O and F, is left out, so its count can be short.", "Energies are from the Fermi level, and states are counted down to −12 eV. A shell may have gaps between its marks, so its centre is a mean and needn't be a level. Weight in a distant band can pull a mark far out, and the centre too.", "Densities of states are of both spins, and are converged to about 5%, except beside narrow peaks and in dips. Those at the Fermi level are averaged over about 0.1 eV, so beside a steep edge they take in its tail.", "The rest of the states lies in shells that aren't named, such as most elements' outer s, or in no orbital, as between the atoms. Most metals' empty p shells aren't projected on, so their neighbours' counts and shares take in part of that weight.", "These states are calculated without spin–orbit coupling, which would split Hf 5d."], "caution": "The crystal's structure or ground state is in some doubt; see the notes after the results.", "structure": {"cell": {"a": 9.082}, "sites": [["Hf", "24g", 0.1258, 0.1258, 0.3799], ["Zr", "8c", 0.3729, 0.3729, 0.3729], ["N", "24g", 0.1245, 0.1245, 0.6208]], "relaxed_in": "r²SCAN", "starting_structure": "a calculated one from the Alexandria database"}, "values": {"filled_shells": {"Hf 5d": {"electrons_per_atom": 2.5, "centre_eV": -3.84, "lower_mark_eV": -7.0, "upper_mark_eV": -0.5}, "Zr 4d": {"electrons_per_atom": 2.8, "centre_eV": -2.28, "lower_mark_eV": -6.0, "upper_mark_eV": -0.3}, "N 2p": {"electrons_per_atom": 4.1, "centre_eV": -5.62, "lower_mark_eV": -7.2, "upper_mark_eV": -4.1}}, "states_at_the_fermi_level_per_eV_per_atom": 0.45, "mean_states_per_eV_per_atom_in_ranges_from_the_fermi_level": {"−1.5 to 0 eV": 0.34, "−0.3 to 0 eV": 0.48, "0 to 0.3 eV": 0.39, "0 to 1.5 eV": 0.39}, "shares_at_the_fermi_level_percent": {"Hf 5d": 49, "Zr 4d": 34, "N 2p": 11, "the rest": 6}, "states_at_the_fermi_level_per_eV_per_atom_of_its_element": {"Hf 5d": 0.51, "Zr 4d": 1.06, "N 2p": 0.12}}, "ground_state": {"method": "r²SCAN", "program": "our DFT code", "energy_above_hull_meV_per_atom": 68, "magnetic_order": "ferromagnetic", "kind_of_order_is_decided_in_this_method": false}, "notes_on_the_results": {"notes": ["Within 1.5 eV of the Fermi level the density of states, per eV and atom and averaged over about 0.1 eV, is highest (0.51) at −0.10 eV. Within 1.5 eV of the Fermi level it is lowest (0.15) at −1.40 eV.", "The remaining notes are on the crystal's structure and ground state.", "The magnetic order is undecided, since a rougher run with opposed spins, which are slight within the atomic spheres, ended near or below parallel spins and wasn't followed up. DFT often gives a metal weak moments that the real one lacks, so this one's may not be real."]}, "run_times": {"this_property": ["Our DFT code, r²SCAN single point with density of states, 2 runs (28 atoms, 10×10×10 k-mesh for the density of states, spin-polarised): 3.3 min (6×6×6 k-mesh) and 4.0 min (9×9×9 k-mesh) on 16 vCPUs (AMD EPYC)."]}}